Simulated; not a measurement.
{"formula": "BaSi(PO4)2", "space_group": "C2/m", "property": "Seebeck coefficient against doping and temperature", "of": {"carriers": "holes"}, "method": {"name": "Boltzmann equation at a constant relaxation time, on r²SCAN's bands with spin–orbit coupling", "program": "The DFT code and BoltzTraP2 26.3.1"}, "notes": ["BoltzTraP2 interpolated the bands from 254 k-points that symmetry leaves distinct, and misses further points near the edges by about 1 meV.", "Each mass is that of one parabolic band with as many holes and the same conductivity or Seebeck coefficient.", "While one sign of carrier conducts, the coefficient depends on how the relaxation time changes with energy, and not on its length. The second set of values has scattering in proportion to the density of states, which in doped crystals missed measurements by more, nearly always falling short, and sometimes had the wrong sign.", "Doping only moves the Fermi level in the static crystal's bands, which is crude at 10²¹ per cm³. Phonon drag and polarons are left out, and whether the crystal can be so doped or so heated isn't calculated.", "The remaining notes are on the crystal's structure and ground state.", "The gap in r²SCAN is typically 20 to 30% too narrow, by our tests."], "caution": "Some of these results are doubtful; see the notes after them.", "values": {"net_doping_per_cm3": [1e+18, 1e+19, 1e+20, 1e+21], "seebeck_coefficient_microvolt_per_K": {"300 K": [683, 485, 291, 111], "600 K": [752, 554, 355, 159], "900 K": [783, 585, 386, 188]}, "seebeck_coefficient_with_scattering_by_density_of_states_microvolt_per_K": {"300 K": [616, 419, 232, 98], "600 K": [726, 528, 332, 152], "900 K": [770, 572, 374, 181]}, "seebeck_coefficient_by_axis_microvolt_per_K": {"best conducting": {"300 K": [686, 489, 294, 116], "600 K": [758, 560, 362, 166], "900 K": [789, 590, 392, 193]}, "second": {"300 K": [677, 479, 284, 97], "600 K": [730, 532, 333, 130], "900 K": [756, 557, 358, 157]}, "third": {"300 K": [659, 461, 267, 89], "600 K": [731, 533, 336, 145], "900 K": [788, 590, 392, 206]}}, "conductivity_over_relaxation_time_1e18_per_ohm_m_s": {"300 K": [0.012, 0.12, 1.2, 11], "600 K": [0.011, 0.11, 1.1, 10], "900 K": [0.0099, 0.098, 0.98, 9.3]}, "conductivity_over_relaxation_time_by_axis_1e18_per_ohm_m_s": {"best conducting": {"300 K": [0.027, 0.27, 2.7, 26], "600 K": [0.025, 0.25, 2.5, 24], "900 K": [0.023, 0.23, 2.3, 22]}, "second": {"300 K": [0.0081, 0.081, 0.8, 7.1], "600 K": [0.0064, 0.064, 0.64, 5.6], "900 K": [0.0051, 0.051, 0.51, 4.5]}, "third": {"300 K": [0.0017, 0.017, 0.16, 1.3], "600 K": [0.0012, 0.012, 0.12, 1.0], "900 K": [0.001, 0.01, 0.1, 0.96]}}, "fermi_level_below_the_valence_band_top_eV": {"300 K": [-0.14, -0.08, -0.01, 0.07], "600 K": [-0.33, -0.21, -0.09, 0.05], "900 K": [-0.54, -0.37, -0.18, 0.02]}, "conductivity_mass_in_electron_masses": {"300 K": [2.3, 2.3, 2.3, 2.5], "600 K": [2.6, 2.6, 2.6, 2.7], "900 K": [2.9, 2.9, 2.9, 3.0]}, "seebeck_mass_in_electron_masses": {"300 K": [4.4, 4.4, 4.4, 4.1], "600 K": [3.7, 3.7, 3.7, 3.3], "900 K": [3.1, 3.1, 3.1, 2.9]}, "highest_power_factor_over_relaxation_time_1e10_W_per_m_K2_s": {"300 K": 16, "600 K": 26, "900 K": 33}, "doping_at_that_power_factor_per_cm3": {"300 K": 5e+20, "600 K": 8e+20, "900 K": 1e+21}, "seebeck_coefficient_at_that_power_factor_microvolt_per_K": {"300 K": 160, "600 K": 179, "900 K": 188}, "gap_of_these_bands_eV": 6.22}, "structure": {"cell": {"a": 7.902, "b": 4.974, "c": 7.658, "beta": 94.73}, "sites": [["Ba", "2a", 0, 0, 0], ["Si", "2c", 0, 0, 0.5], ["P", "4i", 0.3658, 0, 0.6909], ["O", "4i", 0.2171, 0, 0.5524], ["O", "4i", 0.3203, 0, 0.8793], ["O", "8j", 0.0233, 0.2478, 0.3348]], "relaxed_in": "r²SCAN", "starting_structure": "a calculated one from the Open Quantum Materials Database"}, "ground_state": {"method": "r²SCAN", "program": "dft", "energy_above_hull_meV_per_atom": 0, "magnetic_order": "none"}, "notes_on_the_results": {"notes": ["The bands have a gap of 6.22 eV, against a gap of 6.22 eV without spin–orbit coupling.", "Within 0.3 eV of their top, the valence bands have maxima at the zone-boundary point k = (0, 0, 0.5) (one valley) and at Γ (one valley, 0.28 eV lower). Here k is in the reciprocal axes of the conventional cell. Valleys with a barrier of under 15 meV between them count as one.", "The values without an axis are for grains of all orientations side by side. In so low a symmetry the axes are the conductivity's principal ones, which are found anew at each doping and temperature. It can conduct under 5% as well along the third as it does at best, so the coefficient there is of little use.", "The highest power factor is sought among the dopings of 10¹⁷ to 10²¹ per cm³ that give the coefficient the carriers' own sign, and leave the Fermi level within 0.5 eV of the gap. At 900 K it is still rising at one of those limits."], "on_the_method": {"known_error": "In our only tests with gaps over 1 eV in r²SCAN, on three oxides and TiCoSb, whose gaps reach 2.2 eV, it fell short of all 14 measured coefficients, typically by a third."}}, "run_times": {"this_property": ["r²SCAN+SOC single point with band energies, 3 runs (12 atoms, 64 k-points): from 15 s (bands at 42 k-points) to 33 s (bands at 170 k-points) on 16 vCPUs (AMD EPYC), summing to 67 s.", "BoltzTraP2, band interpolation and Boltzmann transport (12 atoms, 8 bands, 254 irreducible k-points): 6 s on 4 vCPUs (Intel Xeon).", "BoltzTraP2, band interpolation and search for valleys (12 atoms, 8 bands, 254 irreducible k-points): 2 s on 4 vCPUs (Intel Xeon).", "Together these used 18 vCPU-minutes."]}}